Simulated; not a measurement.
{"formula": "Sr2(CN2)BrCl", "space_group": "Cm", "property": "electric field gradients and quadrupole couplings", "method": {"name": "r²SCAN", "program": "dft", "known_error": "In our tests on 74 crystals, 83 quadrupole couplings of various elements lay typically 10% from the measured ones, and within 25% four times in five, though small ones can be far off."}, "notes": ["The gradients are for atoms at rest. Vzz is the tensor's principal value of largest size. A coupling is the size of eQVzz/h, for the isotope's tabulated quadrupole moment Q (Stone, IAEA, INDC(NDS)-0833, 2021). A site's number counts its element's sites in the structure's order.", "The remaining notes are on the crystal's structure and ground state.", "The gap in r²SCAN is typically 20 to 30% too narrow, by our tests."], "caution": "Some of these results are doubtful; see the notes after them.", "values": {"sites": {"Sr1": {"Vzz_1e21_V_per_m2": 2.4, "asymmetry": 0.85, "isotope": "87Sr", "quadrupole_coupling_size_MHz": 17.7, "highest_NQR_line_MHz": 2.77}, "Sr2": {"Vzz_1e21_V_per_m2": 2.5, "asymmetry": 0.69, "isotope": "87Sr", "quadrupole_coupling_size_MHz": 18.4, "highest_NQR_line_MHz": 2.95}, "C": {"Vzz_1e21_V_per_m2": -4.22, "asymmetry": 0.04}, "N1": {"Vzz_1e21_V_per_m2": 1.39, "asymmetry": 0.13, "isotope": "14N", "quadrupole_coupling_size_MHz": 0.689, "highest_NQR_line_MHz": 0.539}, "N2": {"Vzz_1e21_V_per_m2": 1.33, "asymmetry": 0.09, "isotope": "14N", "quadrupole_coupling_size_MHz": 0.658, "highest_NQR_line_MHz": 0.509}, "Br": {"Vzz_1e21_V_per_m2": 1.73, "asymmetry": 0.2, "isotope": "79Br", "quadrupole_coupling_size_MHz": 12.9, "highest_NQR_line_MHz": 6.51}, "Cl": {"Vzz_1e21_V_per_m2": 0.92, "asymmetry": 0.17, "Vzz_axis": "along a", "isotope": "35Cl", "quadrupole_coupling_size_MHz": 1.82, "highest_NQR_line_MHz": 0.914}}}, "structure": {"cell": {"a": 9.805, "b": 4.303, "c": 7.425, "beta": 97.46}, "sites": [["Sr", "2a", 0, 0, 0], ["Sr", "2a", 0.3644, 0, 0.5591], ["C", "2a", 0.6815, 0, 0.7791], ["N", "2a", 0.5669, 0, 0.8296], ["N", "2a", 0.7963, 0, 0.7292], ["Br", "2a", 0.3099, 0, 0.1336], ["Cl", "2a", 0.0507, 0, 0.4331]], "relaxed_in": "r²SCAN", "starting_structure": "a calculated one from the Open Quantum Materials Database"}, "ground_state": {"method": "r²SCAN", "program": "dft", "energy_above_hull_meV_per_atom": 6, "magnetic_order": "none"}, "notes_on_the_results": {"notes": ["By Löwdin's projections, Cl's p orbital along the axis of Vzz holds 1.83 electrons, and the two across it 1.85 each on average. These counts move charge from anions to cations, so they compare only between sites with like neighbours, and to about 0.03 electron. In our tests an imbalance of under 0.2 electron followed the gradient poorly.", "Where the asymmetry is near 1, Vzz's sign and axis say little."]}, "run_times": {"this_property": ["r²SCAN single point with electric field gradients (7 atoms, 240 k-points): 27 s on 4 vCPUs (Intel Xeon).", "r²SCAN single point (7 atoms, 240 k-points): 21 s on 4 vCPUs (Intel Xeon).", "Together these used 3.2 vCPU-minutes."]}}